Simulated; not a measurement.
{"formula": "CaPd4Bi2", "space_group": "P4_2/mnm", "property": "plasma frequency and Fermi velocity", "method": {"name": "r²SCAN", "program": "The DFT code and BoltzTraP2 26.3.1", "known_error": "In our tests on 28 metals, its plasma frequencies missed the measured ones by 13% in the median and were mostly too high, most of all in the magnets Fe and FeSn, at 1.7 and 2.6 times the measured."}, "notes": ["BoltzTraP2 interpolated the bands from 195 irreducible k-points. The sums over the Fermi surface are at 300 K, without spin–orbit coupling. The plasma frequency is Drude's, unscreened. All electrons are taken to have one mean free path λ, which isn't calculated. Correlations that make electrons heavier are left out."], "structure": {"cell": {"a": 8.146, "c": 4.38}, "sites": [["Ca", "2a", 0, 0, 0], ["Pd", "8i", 0.1399, 0.598, 0], ["Bi", "4f", 0.2863, 0.2863, 0]], "relaxed_in": "r²SCAN", "starting_structure": "a calculated one from the Alexandria database"}, "values": {"plasma_frequency_eV": 3.31, "rms_fermi_velocity_1e5_m_per_s": 4.98, "resistivity_times_mean_free_path_1e-16_ohm_m2": 23.9, "lowest_plasma_frequency_eV": 2.67, "highest_plasma_frequency_eV": 4.32, "resistivity_times_mean_free_path_along_best_axis_1e-16_ohm_m2": 15.2, "resistivity_times_mean_free_path_along_worst_axis_1e-16_ohm_m2": 33.5}, "ground_state": {"method": "r²SCAN", "program": "dft", "energy_above_hull_meV_per_atom": 45, "magnetic_order": "none"}, "notes_on_the_results": {"notes": ["The plasma frequency is 2.67 eV in the ab plane and 4.32 along c, with a root mean square of 3.31. On their own k-mesh, these sums have 0.35 states per eV and atom at the Fermi level.", "The resistivity times λ is 33.5 × 10⁻¹⁶ Ω m² in the ab plane and 15.2 along c, with a harmonic mean of 23.9."]}, "run_times": {"this_property": ["r²SCAN single point with band energies, 5 runs (14 atoms, 160 k-points): from 8 s (bands at 40 k-points) to 40 s (bands at 320 k-points) on 16 vCPUs, summing to 1.7 min.", "BoltzTraP2, band interpolation and Boltzmann transport, 3 runs (14 atoms, 8 bands): from 3 s (40 irreducible k-points) to 4 s (195 irreducible k-points) on 4 vCPUs (AMD EPYC), summing to 11 s.", "Together these used 28 vCPU-minutes."]}}